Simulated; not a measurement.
{"material": "amorphous SiO₂/largely crystalline HfO₂ with an oxide layer of 50% Ca and 50% Ce, at 10.9×10¹⁴ cations/cm²", "family": "thinner and thicker dipole layers between amorphous silica and largely crystalline hafnia", "design": {"dopant": "Ca", "codopant": "Ce", "share": 50, "cations": 12}, "added_cations_1e14_per_cm2": {"Ca": 5.44, "Ce": 5.44}, "method": "Learned potentials made this structure. NEP89 quenched the two films, and PET-MAD relaxed them, and then, with every mass set to 25 u, melted the middle of the stack at 5000 K, held it at 3200 K for 4.5 ps, cooled it to 1400 K in 9 ps and then to 100 K, and relaxed it. r²SCAN at 500 eV (PAW, Γ point, dipole correction) then relaxed it for up to 12 steps, towards 0.12 eV/Å. Atoms tagged 0 stayed where the potentials put them, and those tagged 2 moved as one body. The undoped stacks' and crystalline oxides' values were calculated beforehand in the DFT code, with the same PAW files. A threshold shift is the vacuum step of a blank, which is the same stack with a layer of HfO₂, less this stack's. The blank's layer has as many cations as this one. What HSE06 adds to the blank is taken from a blank with eight. No cell was tested for whether bonds still join the silica to the hafnia.", "check_against_measurements": "At this dose the method failed its check. With La, Al and Y, mean shifts from the blank were 0.37 V off, where predicting no shift gives 0.29, though the three came out in the measured order. From the stack with no layer, which wasn't the check's zero, they were 0.20 V off. The measured values were interpolated or scaled from other doses, and the other elements and quantities are unchecked at this one. No measured shift was compared for Ca. No measured shift was compared for Ce.", "limits": "There is no silicon channel, gate metal or fixed charge, and the layer was put at the interface by hand. The potentials have no explicit long-range electrostatics. PET-MAD's energies favour large dipoles more than r²SCAN's do, so it probably exaggerates differences between layers. The slab's free faces can set its gap. The melt's height is fixed by an assumed volume for each oxide, which the added thickness mostly repeats.", "note": "This is one small glass. Its step scatters from glass to glass by 0.6 to 1.2 V, depending on the layer, so only the mean of many is a prediction. A state's shares are as the DFT code divides it among the atoms, and another division would give other shares.", "zero_of_the_shifts": "The blank only adds HfO₂ to HfO₂, which should shift nothing, yet its vacuum step lies 0.41 ± 0.05 V from that of the stack with no layer, for an unknown cause. So the zero of these shifts is unsure by about that much, and those from the blank were mostly more negative than the measured ones.", "threshold_shift_of_all_cells_V": {"mean": -0.842, "standard_error": 0.06, "cells": 122, "mean_from_the_stack_with_no_layer": -0.416}, "r2SCAN": {"vacuum_step_hafnia_less_silica_eV": -0.205, "slab_gap_eV": 1.07, "highest_filled_state_shares": {"O": 0.95, "Si": 0.0, "Hf": 0.04, "Ca": 0.0, "Ce": 0.0}, "lowest_empty_state_shares": {"O": 0.04, "Si": 0.0, "Hf": 0.0, "Ca": 0.0, "Ce": 0.95}, "threshold_shift_V": -1.204, "largest_force_left_eV_per_angstrom": 0.093, "dopants": {"Ca": {"effective_coordination_number": 4.9, "oxygen_bond_angstrom": 2.334, "share_of_its_oxygens_on_Si": 0.4, "share_of_its_oxygens_on_Hf": 0.6}, "Ce": {"effective_coordination_number": 5.38, "oxygen_bond_angstrom": 2.239, "share_of_its_oxygens_on_Si": 0.29, "share_of_its_oxygens_on_Hf": 0.58}}, "Si_O_Si_bridges": 41, "oxygens_on_one_Si": 14, "O_O_bonds": 0}, "structure_from_the_learned_potentials": {"cell_angstrom": [10.5, 10.5, 31.0], "elements": "O O Si O O O O O O O Si O O O Si Si O O Si Si O O Si Si O O Si O Si Si O Si Si Si Si Si O Si Si O Si O Si O O O O O Si O O O O O O Si O O O O O O O Si O O Si O O O O O Hf O O Hf O O O O O Hf Hf Hf O Hf O O O O Hf O O O Hf O O Hf Hf O O O O O O O Hf O O O Hf Hf Hf O O O O O O O O Hf O O O Hf Hf Hf O Hf O Hf O O Hf O O O O Hf Hf Hf O O Ca Ce Ce Ce O O O O O O O O Ca O Ce Ca Ce Ce Ca O Ca O O O Ca O O O O O", "tags": "010111010010110100001001011111000111000000000101000011110111110111111000211212212211112222212211112211211212211121122121221121121222211211221221111111111111111111111111111111", "positions_angstrom": [[8.918, 8.432, 8.645], [4.917, 9.956, 19.512], [9.775, 1.052, 7.411], [7.247, 8.659, 10.78], [1.205, 9.982, 9.916], [3.452, 0.711, 12.197], [4.837, 8.443, 8.243], [4.493, 4.418, 12.106], [6.283, 1.078, 8.859], [0.777, 1.049, 6.824], [6.436, 8.431, 12.281], [5.702, 6.305, 5.815], [1.749, 2.056, 9.707], [4.743, 6.395, 10.197], [7.134, 6.383, 6.687], [3.067, 1.004, 13.762], [3.78, 4.45, 5.56], [2.109, 9.531, 5.699], [1.842, 8.138, 6.541], [5.511, 2.351, 8.213], [3.872, 10.376, 14.595], [2.535, 3.349, 7.514], [4.111, 5.93, 6.21], [9.092, 4.873, 10.593], [6.579, 3.515, 7.99], [2.11, 8.947, 12.036], [0.669, 0.979, 10.098], [7.455, 1.43, 12.01], [0.902, 8.743, 10.911], [8.668, 8.003, 10.214], [4.159, 5.885, 7.834], [8.142, 3.76, 7.713], [2.794, 3.078, 9.083], [0.051, 1.268, 13.207], [8.788, 0.392, 18.147], [1.056, 6.129, 11.387], [8.94, 2.442, 7.112], [2.239, 0.499, 6.397], [9.228, 8.556, 7.054], [8.087, 7.658, 6.285], [5.133, 6.892, 8.678], [8.111, 5.044, 6.688], [3.501, 2.99, 6.249], [4.367, 2.756, 9.282], [4.866, 2.257, 6.739], [0.083, 1.189, 11.574], [2.849, 6.98, 5.892], [8.448, 4.37, 11.964], [3.508, 9.333, 8.572], [3.264, 0.193, 7.678], [6.653, 6.576, 8.229], [2.259, 8.384, 8.11], [1.057, 7.294, 10.23], [7.825, 1.338, 17.27], [7.793, 9.904, 19.06], [3.563, 9.686, 11.653], [0.204, 7.961, 6.597], [2.786, 4.479, 9.914], [6.941, 1.403, 14.576], [6.621, 7.005, 12.857], [4.867, 8.903, 12.168], [7.359, 8.806, 16.172], [8.663, 4.085, 9.224], [7.67, 0.623, 13.358], [3.723, 9.772, 10.073], [2.6, 6.013, 11.844], [3.763, 5.276, 10.967], [0.234, 4.832, 10.807], [8.705, 6.435, 10.343], [9.102, 10.183, 6.802], [2.8, 1.732, 5.466], [9.939, 0.973, 9.031], [10.286, 7.974, 25.107], [5.129, 10.373, 21.892], [8.402, 0.182, 21.764], [6.785, 2.726, 25.109], [8.742, 5.361, 21.866], [1.538, 4.019, 25.481], [3.285, 1.251, 23.72], [2.843, 1.315, 20.012], [10.284, 9.225, 23.523], [3.286, 2.725, 25.107], [6.786, 9.596, 20.864], [4.235, 8.09, 18.68], [4.034, 6.645, 14.531], [3.724, 4.604, 14.375], [8.536, 1.58, 25.534], [3.285, 6.502, 23.722], [6.787, 6.501, 23.721], [8.534, 9.269, 25.481], [8.536, 5.389, 24.008], [7.967, 6.005, 19.414], [10.286, 6.503, 23.718], [1.534, 1.578, 25.532], [10.239, 0.41, 21.053], [1.928, 1.542, 17.549], [1.507, 10.37, 21.912], [10.405, 4.227, 21.426], [3.286, 7.975, 25.108], [5.035, 1.579, 25.533], [10.407, 9.119, 20.123], [5.734, 4.3, 14.594], [10.285, 1.252, 23.721], [3.333, 7.848, 20.875], [5.147, 5.591, 21.768], [5.036, 6.829, 25.533], [3.57, 0.674, 18.234], [6.785, 9.224, 23.525], [10.285, 3.976, 23.527], [0.976, 8.479, 15.692], [7.281, 7.352, 17.962], [1.249, 2.604, 19.183], [6.787, 7.974, 25.108], [9.933, 3.887, 19.555], [0.528, 2.34, 21.216], [5.031, 4.02, 25.482], [8.532, 4.021, 25.483], [1.345, 5.596, 21.832], [6.786, 1.252, 23.721], [9.32, 4.096, 15.888], [8.538, 6.828, 25.534], [5.035, 0.138, 24.008], [6.112, 7.76, 19.802], [4.059, 9.573, 17.016], [3.285, 3.975, 23.523], [3.31, 9.935, 21.095], [7.028, 6.314, 21.11], [1.534, 0.139, 24.006], [5.458, 7.485, 17.201], [5.035, 5.389, 24.009], [5.035, 9.269, 25.482], [8.534, 0.14, 24.008], [6.785, 3.974, 23.525], [2.523, 9.42, 19.056], [2.542, 5.304, 17.922], [1.534, 9.269, 25.479], [1.525, 4.812, 14.46], [9.891, 1.167, 19.157], [3.286, 9.223, 23.524], [10.286, 2.725, 25.109], [3.315, 5.841, 21.022], [1.535, 5.389, 24.009], [1.534, 6.829, 25.533], [5.062, 1.589, 17.181], [1.327, 2.808, 15.688], [0.702, 8.432, 18.189], [6.005, 0.041, 16.169], [9.518, 5.12, 17.761], [1.02, 3.956, 17.58], [7.334, 5.584, 16.998], [0.238, 6.664, 12.658], [9.295, 0.301, 13.69], [8.874, 6.756, 14.726], [2.724, 7.299, 17.324], [9.761, 8.866, 11.125], [9.769, 10.019, 17.171], [7.779, 0.43, 10.089], [3.437, 4.47, 16.367], [9.362, 8.635, 15.274], [6.926, 3.297, 16.261], [3.073, 8.278, 15.307], [10.009, 4.977, 13.903], [10.145, 7.619, 21.71], [7.898, 8.008, 21.532], [6.461, 3.501, 12.577], [9.308, 7.427, 17.399], [7.109, 9.576, 13.297], [1.422, 0.695, 13.9], [6.402, 6.468, 15.002], [0.816, 6.348, 18.757], [10.344, 2.726, 13.756], [3.257, 2.523, 14.222], [4.019, 6.027, 19.167], [2.412, 4.198, 19.784]]}, "structure_after_r2SCAN": {"cell_angstrom": [10.5, 10.5, 31.0], "elements": "O O Si O O O O O O O Si O O O Si Si O O Si Si O O Si Si O O Si O Si Si O Si Si Si Si Si O Si Si O Si O Si O O O O O Si O O O O O O Si O O O O O O O Si O O Si O O O O O Hf O O Hf O O O O O Hf Hf Hf O Hf O O O O Hf O O O Hf O O Hf Hf O O O O O O O Hf O O O Hf Hf Hf O O O O O O O O Hf O O O Hf Hf Hf O Hf O Hf O O Hf O O O O Hf Hf Hf O O Ca Ce Ce Ce O O O O O O O O Ca O Ce Ca Ce Ce Ca O Ca O O O Ca O O O O O", "tags": "010111010010110100001001011111000111000000000101000011110111110111111000211212212211112222212211112211211212211121122121221121121222211211221221111111111111111111111111111111", "positions_angstrom": [[8.918, 8.432, 8.645], [4.683, 9.803, 19.431], [9.775, 1.052, 7.411], [7.2, 8.608, 10.743], [1.184, 9.955, 9.887], [3.413, 0.66, 12.186], [4.837, 8.443, 8.243], [4.411, 4.385, 12.08], [6.283, 1.078, 8.859], [0.777, 1.049, 6.824], [6.398, 8.355, 12.241], [5.702, 6.305, 5.815], [1.759, 2.039, 9.713], [4.721, 6.393, 10.193], [7.134, 6.383, 6.687], [2.992, 0.898, 13.749], [3.78, 4.45, 5.56], [2.109, 9.531, 5.699], [1.842, 8.138, 6.541], [5.511, 2.351, 8.213], [3.785, 10.247, 14.556], [2.535, 3.349, 7.514], [4.111, 5.93, 6.21], [9.069, 4.863, 10.596], [6.579, 3.515, 7.99], [2.074, 8.909, 12.008], [0.671, 0.958, 10.09], [7.358, 1.395, 12.034], [0.864, 8.723, 10.884], [8.642, 7.985, 10.202], [4.159, 5.885, 7.834], [8.142, 3.76, 7.713], [2.794, 3.078, 9.083], [-0.009, 1.196, 13.187], [8.52, 0.168, 18.109], [1.006, 6.127, 11.409], [8.94, 2.442, 7.112], [2.239, 0.499, 6.397], [9.228, 8.556, 7.054], [8.087, 7.658, 6.285], [5.133, 6.892, 8.678], [8.111, 5.044, 6.688], [3.501, 2.99, 6.249], [4.367, 2.756, 9.282], [4.866, 2.257, 6.739], [0.047, 1.128, 11.555], [2.849, 6.98, 5.892], [8.393, 4.333, 11.942], [3.508, 9.333, 8.572], [3.264, 0.193, 7.678], [6.653, 6.576, 8.229], [2.259, 8.384, 8.11], [0.998, 7.267, 10.221], [7.52, 1.136, 17.297], [7.543, 9.572, 18.933], [3.535, 9.636, 11.647], [0.204, 7.961, 6.597], [2.753, 4.487, 9.89], [6.815, 1.238, 14.61], [6.581, 6.932, 12.831], [4.833, 8.84, 12.152], [7.155, 8.682, 16.032], [8.663, 4.085, 9.224], [7.574, 0.555, 13.365], [3.705, 9.76, 10.073], [2.559, 6.031, 11.828], [3.716, 5.284, 10.953], [0.201, 4.812, 10.843], [8.682, 6.42, 10.34], [9.102, 10.183, 6.802], [2.8, 1.732, 5.466], [9.939, 0.973, 9.031], [9.99, 7.756, 25.046], [4.853, 10.153, 21.834], [8.108, -0.001, 21.681], [6.49, 2.508, 25.048], [8.432, 5.14, 21.807], [1.243, 3.801, 25.42], [2.99, 1.033, 23.659], [2.582, 1.162, 19.979], [9.988, 9.007, 23.462], [2.99, 2.506, 25.046], [6.516, 9.39, 20.852], [3.996, 7.934, 18.646], [3.935, 6.545, 14.543], [3.616, 4.502, 14.362], [8.24, 1.362, 25.473], [2.99, 6.284, 23.661], [6.491, 6.283, 23.66], [8.239, 9.051, 25.42], [8.24, 5.17, 23.948], [7.753, 5.898, 19.389], [9.991, 6.285, 23.657], [1.239, 1.36, 25.471], [9.964, 0.234, 21.014], [1.673, 1.378, 17.504], [1.226, 10.177, 21.854], [10.094, 4.032, 21.38], [2.99, 7.757, 25.048], [4.74, 1.36, 25.472], [10.154, 8.944, 20.064], [5.629, 4.2, 14.563], [9.99, 1.034, 23.66], [3.063, 7.677, 20.818], [4.858, 5.408, 21.715], [4.741, 6.61, 25.472], [3.31, 0.526, 18.215], [6.489, 9.006, 23.464], [9.989, 3.758, 23.466], [0.768, 8.369, 15.649], [7.09, 7.282, 18.005], [0.999, 2.464, 19.134], [6.492, 7.756, 25.047], [9.717, 3.749, 19.474], [0.243, 2.155, 21.138], [4.736, 3.801, 25.421], [8.237, 3.803, 25.422], [1.05, 5.386, 21.751], [6.49, 1.034, 23.661], [9.1, 3.968, 15.797], [8.242, 6.61, 25.473], [4.74, -0.08, 23.948], [5.832, 7.584, 19.808], [3.74, 9.436, 16.952], [2.99, 3.757, 23.462], [3.026, 9.755, 21.063], [6.746, 6.129, 21.083], [1.239, -0.079, 23.945], [5.288, 7.464, 17.188], [4.74, 5.171, 23.948], [4.739, 9.051, 25.421], [8.239, -0.078, 23.947], [6.49, 3.756, 23.464], [2.28, 9.278, 19.03], [2.331, 5.153, 17.875], [1.238, 9.051, 25.418], [1.46, 4.755, 14.41], [9.582, 0.958, 19.122], [2.99, 9.005, 23.463], [9.99, 2.507, 25.048], [3.041, 5.666, 20.971], [1.239, 5.171, 23.948], [1.239, 6.61, 25.473], [4.806, 1.432, 17.146], [1.244, 2.708, 15.649], [0.482, 8.304, 18.148], [5.779, -0.107, 16.198], [9.296, 5.022, 17.684], [0.811, 3.824, 17.502], [7.147, 5.499, 16.983], [0.183, 6.658, 12.678], [9.212, 0.272, 13.676], [8.755, 6.597, 14.74], [2.514, 7.141, 17.238], [9.724, 8.854, 11.12], [9.524, 9.888, 17.075], [7.769, 0.417, 10.11], [3.287, 4.318, 16.337], [9.159, 8.545, 15.197], [6.772, 3.172, 16.214], [2.862, 8.144, 15.271], [9.901, 4.901, 13.867], [9.879, 7.42, 21.646], [7.645, 7.808, 21.504], [6.373, 3.477, 12.522], [9.09, 7.327, 17.382], [7.102, 9.487, 13.236], [1.348, 0.572, 13.872], [6.285, 6.394, 14.993], [0.617, 6.206, 18.686], [10.326, 2.663, 13.715], [3.176, 2.415, 14.21], [3.784, 5.877, 19.121], [2.202, 4.02, 19.704]]}, "run_times": ["melt and quench of 2 cells with the learned potential PET-MAD, 64 runs (174 atoms): 2,897 to 6,172 s each on 4 vCPUs (AMD EPYC, Intel Xeon).", "r²SCAN relaxation, 128 runs (174 atoms): 492 to 6,508 s each on 16 vCPUs (AMD EPYC, Intel Xeon).", "HSE06 single point, 3 runs (174 atoms): 1,021 to 1,399 s each on 16 vCPUs (Intel Xeon)."]}